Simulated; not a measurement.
{"formula": "Mg3In5", "space_group": "Cm", "property": "plasma frequency and Fermi velocity", "method": {"name": "r²SCAN", "program": "The DFT code and BoltzTraP2 26.3.1", "known_error": "In our tests on 28 metals, its plasma frequencies missed the measured ones by 13% in the median and were mostly too high, most of all in the magnets Fe and FeSn, at 1.7 and 2.6 times the measured."}, "notes": ["BoltzTraP2 interpolated the bands from 9494 irreducible k-points. The sums over the Fermi surface are at 300 K, without spin–orbit coupling. The plasma frequency is Drude's, unscreened. All electrons are taken to have one mean free path λ, which isn't calculated. Correlations that make electrons heavier are left out."], "caution": "The crystal's structure or ground state is in some doubt; see the notes after the results.", "values": {"plasma_frequency_eV": 5.16, "rms_fermi_velocity_1e5_m_per_s": 8.18, "resistivity_times_mean_free_path_1e-16_ohm_m2": 16.0, "lowest_plasma_frequency_eV": 4.63, "highest_plasma_frequency_eV": 5.89, "resistivity_times_mean_free_path_along_best_axis_1e-16_ohm_m2": 12.6, "resistivity_times_mean_free_path_along_worst_axis_1e-16_ohm_m2": 19.4}, "structure": {"cell": {"a": 6.086, "b": 16.514, "c": 8.108, "beta": 107.25}, "sites": [["Mg", "2a", 0, 0, 0], ["Mg", "2a", 0.3863, 0, 0.3608], ["Mg", "4b", 0.114, 0.1656, 0.6841], ["Mg", "4b", 0.2108, 0.2399, 0.3298], ["In", "2a", 0.418, 0, 0.7977], ["In", "2a", 0.8617, 0, 0.6288], ["In", "4b", 0.0705, 0.3485, 0.5992], ["In", "4b", 0.3512, 0.3036, 0.9682], ["In", "4b", 0.3951, 0.1263, 0.0839], ["In", "4b", 0.4031, 0.4084, 0.3043]], "relaxed_in": "r²SCAN", "starting_structure": "a calculated one from the Alexandria database"}, "ground_state": {"method": "r²SCAN", "program": "dft", "energy_above_hull_meV_per_atom": 61, "magnetic_order": "none"}, "notes_on_the_results": {"notes": ["The plasma frequency is 5.89 eV at 8° from [10−1], 4.89 at 9° from [101] and 4.63 along b, with a root mean square of 5.16. On their own k-mesh, these sums have 0.37 states per eV and atom at the Fermi level.", "The resistivity times λ is 12.6 × 10⁻¹⁶ Ω m² at 13° from [10−1], 17.7 at 4° from [101] and 19.4 along b, with a harmonic mean of 16.0.", "The remaining notes are on the crystal's structure and ground state.", "The crystal's relaxation moved far from the starting structure.", "Another structure of this formula, one from our own calculations in space group I4/mmm, lies 43 meV per atom below the crystal."]}, "run_times": {"this_property": ["r²SCAN single point with band energies, 16 runs (16 atoms, 120 k-points): from 33 s (bands at 64 k-points) to 8.1 min (bands at 1,899 k-points) on 16 vCPUs, summing to 54 min.", "BoltzTraP2, band interpolation and Boltzmann transport, 4 runs (16 atoms, 8 bands): from 5 s (64 irreducible k-points) to 14 s (1,194 irreducible k-points) on 4 vCPUs (AMD EPYC), summing to 30 s.", "BoltzTraP2, band interpolation and Boltzmann transport, 2 runs (16 atoms, 8 bands): 28 s (3,248 irreducible k-points) and 8.2 min (9,494 irreducible k-points) on 32 vCPUs (AMD EPYC).", "Together these used 19 vCPU-hours."]}}